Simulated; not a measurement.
{"formula": "Sr6In5Sn", "space_group": "Cmmm", "property": "plasma frequency and Fermi velocity", "method": {"name": "r²SCAN", "program": "The DFT code and BoltzTraP2 26.3.1", "known_error": "In our tests on 28 metals, its plasma frequencies missed the measured ones by 13% in the median and were mostly too high, most of all in the magnets Fe and FeSn, at 1.7 and 2.6 times the measured."}, "notes": ["BoltzTraP2 interpolated the bands from 4416 irreducible k-points. The sums over the Fermi surface are at 300 K, without spin–orbit coupling. The plasma frequency is Drude's, unscreened. All electrons are taken to have one mean free path λ, which isn't calculated. Correlations that make electrons heavier are left out."], "values": {"plasma_frequency_eV": 4.18, "rms_fermi_velocity_1e5_m_per_s": 6.33, "resistivity_times_mean_free_path_1e-16_ohm_m2": 19.0, "lowest_plasma_frequency_eV": 4.03, "highest_plasma_frequency_eV": 4.29, "resistivity_times_mean_free_path_along_best_axis_1e-16_ohm_m2": 17.5, "resistivity_times_mean_free_path_along_worst_axis_1e-16_ohm_m2": 21.8}, "structure": {"cell": {"a": 5.766, "b": 17.426, "c": 7.956}, "sites": [["Sr", "4k", 0, 0, 0.2557], ["Sr", "8n", 0, 0.3365, 0.2507], ["In", "2b", 0.5, 0, 0], ["In", "4i", 0, 0.1692, 0], ["In", "4j", 0, 0.177, 0.5], ["Sn", "2c", 0.5, 0, 0.5]], "relaxed_in": "r²SCAN", "starting_structure": "a calculated one from the Alexandria database"}, "ground_state": {"method": "r²SCAN", "program": "dft", "energy_above_hull_meV_per_atom": 62, "magnetic_order": "none"}, "notes_on_the_results": {"notes": ["The plasma frequency is 4.29 eV along a, 4.23 along b and 4.03 along c, with a root mean square of 4.18. On their own k-mesh, these sums have 0.56 states per eV and atom at the Fermi level.", "The resistivity times λ is 17.5 × 10⁻¹⁶ Ω m² along a, 18.3 along b and 21.8 along c, with a harmonic mean of 19.0."]}, "run_times": {"this_property": ["r²SCAN single point with band energies, 13 runs (12 atoms, 144 k-points): from 13 s (bands at 42 k-points) to 81 s (bands at 1,632 k-points) on 16 vCPUs (AMD EPYC), summing to 9.0 min.", "BoltzTraP2, band interpolation and Boltzmann transport, 5 runs (12 atoms): from 4 s (8 bands, 42 irreducible k-points) to 17 s (9 bands, 1,632 irreducible k-points) on 4 vCPUs (AMD EPYC), summing to 44 s.", "BoltzTraP2, band interpolation and Boltzmann transport (12 atoms, 9 bands, 4,416 irreducible k-points): 70 s on 32 vCPUs (AMD EPYC).", "Together these used 3.1 vCPU-hours."]}}